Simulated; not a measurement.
{"formula": "Sc6SiAs2S3", "space_group": "C2/m", "property": "optical response and colour of a metal", "method": {"name": "r²SCAN", "program": "dft", "known_error": "In our tests on 21 metals, its reflectance near 633 nm missed the measured one by 4 percentage points in the median, but by 19 to 28 in copper, TiN and AuAl₂, and in an earlier test by 38 in VN."}, "notes": ["The spectrum is that of independent particles, without local fields or spin–orbit coupling. The free electrons' damping isn't calculated, but taken as 0.1 eV. The transitions between bands are smeared by 0.1 eV, and their lifetimes, which would smooth peaks and dips, are left out.", "A reflectance is a flat surface's at normal incidence, and the colour is that of its mirror reflection in daylight. They and ε are means over polarisations. The film is free-standing and has that mean ε, and the sunlight is AM1.5G. The sphere is far smaller than the wavelength, and a value for a range is a mean over photon energy.", "The lowest plasmon is taken as the first energy at which ε₁ rises through zero with an ε₂ under 2, or under 5 if that zero is sharp. The strongest peak of energy loss can lie far higher. Over 8 eV ε₁ often grazes zero, so the plasmon can be many eV wide, and another zero could have counted. Its energy hasn't been tested against measurement."], "values": {"unscreened_plasma_energy_of_free_electrons_eV": 4.26, "least_unscreened_plasma_energy_over_polarisations_eV": 4.2, "polarisation_of_plasmon_and_onset": "none, as they are those of the mean ε", "lowest_plasmon_eV": 18.11, "interband_onset_eV": null, "reflectance_percent": {"450 nm": 34, "550 nm": 36, "633 nm": 36, "650 nm": 36}, "permittivity_at_633_nm": {"ε1": 6.0, "ε2": 10}, "interband_ε2": {"0.5 eV": 3.0, "0.75 eV": 3.2, "1 eV": 4.5, "1.25 eV": 5.8, "1.5 eV": 7.0, "2 eV": 10, "3 eV": 8.8, "5 eV": 7.1}, "colour_CIELAB": {"L*": 67, "a*": 0, "b*": 2, "C*": 2}, "sunlight_absorbed_by_an_opaque_piece_percent": 59, "daylight_through_a_10_nm_film_percent": 41, "width_of_hyperbolic_range_eV": 0.0, "absorption_of_a_small_sphere_in_water_um2_per_um3": {"400 to 700 nm": 16, "700 to 1350 nm": 12}, "mean_interband_ε2_from_800_to_2500_nm": 4.6}, "structure": {"cell": {"a": 16.523, "b": 3.778, "c": 7.584, "beta": 103.41}, "sites": [["Sc", "4i", 0.1643, 0, 0.0806], ["Sc", "4i", 0.1667, 0, 0.5832], ["Sc", "4i", 0.499, 0, 0.2459], ["Si", "2a", 0, 0, 0], ["As", "4i", 0.3333, 0, 0.6664], ["S", "2c", 0, 0, 0.5], ["S", "4i", 0.3321, 0, 0.1675]], "relaxed_in": "r²SCAN", "starting_structure": "a calculated one from the Alexandria database"}, "ground_state": {"method": "r²SCAN", "program": "dft", "energy_above_hull_meV_per_atom": 18, "magnetic_order": "none"}, "notes_on_the_results": {"notes": ["The free electrons' plasma energy is 4.26 eV (4.3 along b, 4.3 nearly perpendicular to the bc plane and 4.2 at 8° from c). The mean ε₁ first rises through zero at 1.15 eV, but with an ε₂ of 6.4 that is too damped to count as a plasmon. The lowest zero that is sharp, or has little loss, is the plasmon at 18.11 eV.", "Up to 8 eV, the mean ε₂ of the transitions between bands has a local peak of 10 at 2.1 eV. It is already over 1 at 0.3 eV, the lowest energy that is looked at, so no onset is given. A clear window, in which it stays under 1 just above the plasmon, is looked for only where the plasmon lies under 5 eV.", "At 633 nm, depending on the polarisation, the reflectance runs from 35 to 38%, a contrast of 3 points.", "Between 0.5 and 5 eV, a small sphere of it in water absorbs with its most prominent peak at 1.02 eV, where its cross-section for each volume is 18 μm² per μm³ and ε is −3.1 + 4.5i for the polarisation that absorbs most. By 5 eV that cross-section has risen further, to 46. The sphere's plasmon needs ε₁ near −3.5 and a small ε₂.", "From 6.31 eV to 6.72 eV, ε₁ is negative for one polarisation and positive for another, and that is the widest of several such stretches. But to count as hyperbolic it has to be larger in size than ε₂ in both, and no such range is 0.05 eV wide. Within that stretch it comes nearest at 6.44 eV, where ε is −0.42 + 6.7i at 48° from c and 0.43 + 7.1i at 35° from a."]}, "run_times": {"this_property": ["r²SCAN single point with independent-particle optics (12 atoms, 288 k-points, 144-point k-mesh for the optics, 158 bands, k·p interpolation between the k-points): 69 s on 16 vCPUs (AMD EPYC)."]}}